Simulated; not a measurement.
{"series": "Loss of acac from Al(acac)Z2 as a radical, in the gas", "what_changes": "the ligand Z, which stays", "about": "These values are gathered from the members' own records, and the series may have further members that aren't given here. A pair of members is compared in the methods that have both. The methods disagree on it if two put it in opposite orders, each by more than any stated margin, and it's otherwise too close to tell if one is within that margin. Signs are counted likewise. A percentage is null where the mean size is within the margin. Agreement between methods doesn't show that they're right.", "quantities": [{"quantity": "the reaction's enthalpy at 298 K, in kJ/mol", "methods_and_checks": ["Single points, in Gaussian bases, on PBE0-D3(BJ) structures, with shared vibrational and spin–orbit terms. CCSD(T) is in a triple-zeta basis, with MP2's correction to quadruple zeta. A member may never have been made. The check that follows covers only the members that are marked as within it. On 36 measured main-group bond enthalpies (nearly all to H, halogens or alkyls, and none of them to Ga or In), ωB97M-V is off by a mean of 10 kJ/mol (3.1%), and passes the marks that were set beforehand."], "members": [{"member": "AlMe2(acac) (Z = Me)", "ωB97M-V": 582.3, "PBE0-D3(BJ)": 557.8, "r²SCAN-D4": 562.4, "ωB97M(2)": 578.0, "CCSD(T)": 575.3}, {"member": "AlCl2(acac) (Z = Cl)", "ωB97M-V": 590.9, "PBE0-D3(BJ)": 569.2, "r²SCAN-D4": 572.5, "ωB97M(2)": 586.0, "CCSD(T)": 586.2}, {"member": "Al(acac)3 (Z = acac, acetylacetonato)", "note": "The DFT code warned of Al(acac)2 in ωB97M-V (changed spin), so that method's value is less sure. The DFT code warned of Al(acac)2 in ωB97M(2) (changed spin), so that method's value is less sure. The DFT code warned of Al(acac)2 in r²SCAN-D4 (changed spin), so that method's value is less sure.", "ωB97M-V": 467.6, "PBE0-D3(BJ)": 406.0, "r²SCAN-D4": 396.7, "ωB97M(2)": 466.7}], "agreement": {"margin": 4.0, "all methods": {"on_each_member's_sign": {"agree": 3, "disagree": 0}, "on_each_pair's_order": {"agree": 3, "disagree": 0}}, "PBE0-D3(BJ) against ωB97M-V": {"on_each_member's_sign": {"agree": 3, "disagree": 0}, "on_each_pair's_order": {"agree": 3, "disagree": 0}, "mean_difference": -35.9, "mean_absolute_difference_as_percent_of_the_mean_size": 6.6, "mean_absolute_difference_in_changes_between_members_as_percent_of_their_mean_size": 32.4}, "r²SCAN-D4 against ωB97M-V": {"on_each_member's_sign": {"agree": 3, "disagree": 0}, "on_each_pair's_order": {"agree": 3, "disagree": 0}, "mean_difference": -36.4, "mean_absolute_difference_as_percent_of_the_mean_size": 6.7, "mean_absolute_difference_in_changes_between_members_as_percent_of_their_mean_size": 42.6}, "ωB97M(2) against ωB97M-V": {"on_each_member's_sign": {"agree": 3, "disagree": 0}, "on_each_pair's_order": {"agree": 3, "disagree": 0}, "mean_difference": -3.37, "mean_absolute_difference_as_percent_of_the_mean_size": 0.6, "mean_absolute_difference_in_changes_between_members_as_percent_of_their_mean_size": 3.2}, "CCSD(T) against ωB97M-V": {"on_each_member's_sign": {"agree": 2, "disagree": 0}, "on_each_pair's_order": {"agree": 1, "disagree": 0}, "mean_difference": -5.85, "mean_absolute_difference_as_percent_of_the_mean_size": 1.0, "mean_absolute_difference_in_changes_between_members_as_percent_of_their_mean_size": 26.7}}}]}